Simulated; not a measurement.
{"formula": "Sr2Ca2Bi2O", "space_group": "I4/mmm", "property": "Bader charges", "method": {"name": "r²SCAN+rVV10, with Bader's analysis of the density", "program": "our DFT code", "known_error": "In our tests on over 100 crystals, our DFT code's and VASP's mean charges of an element differed by 0.01 e in the median, and by about 0.3 e at most, in perchlorates, where our DFT code's match a calculation with all the electrons."}, "notes": ["A Bader charge is not an oxidation state: in a salt it's usually smaller, and in an alloy it also counts how the atoms share the space.", "Our own script averages the atoms' charges, and gives any maximum of the density on a bond between two like atoms of a non-metal or metalloid to those atoms.", "The values leave out spin–orbit coupling.", "The remaining notes are on the crystal's structure and ground state.", "Without spin–orbit coupling, the gap in r²SCAN+rVV10 of a compound of Pb, Bi or Po can be far wider than the real one, as it is in PbTe and Bi₂Te₃.", "With spin–orbit coupling a gap in r²SCAN+rVV10 is usually too narrow, so it needn't be nearer the real one than the gap without."], "structure": {"cell": {"a": 4.817, "c": 17.079}, "sites": [["Sr", "4e", 0, 0, 0.1641], ["Ca", "4c", 0, 0.5, 0], ["Bi", "4e", 0, 0, 0.3653], ["O", "2a", 0, 0, 0]], "relaxed_in": "r²SCAN+rVV10", "starting_structure": "a calculated one, made by putting other elements into a structure from the Materials Project or the Crystallography Open Database and relaxing it with the learned potential PET-OMat"}, "values": {"mean_charges_e": {"Sr": 1.41, "Ca": 1.4, "Bi": -2.03, "O": -1.56}, "mean_basin_volumes_Å3": {"Sr": 21.2, "Ca": 13.9, "Bi": 55.2, "O": 17.4}}, "ground_state": {"method": "r²SCAN+rVV10", "program": "our DFT code", "energy_above_hull_meV_per_atom": 0, "magnetic_order": "none"}, "run_times": {"this_property": ["Our DFT code, r²SCAN+rVV10 single point with Bader charges (7 atoms, 243 k-points): 12 s on 4 vCPUs (AMD EPYC)."]}}